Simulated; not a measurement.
{"material": "amorphous Si₅₉C₄₁ at 2.348 g/cm³", "nominal_atomic_percent": {"C": 41.0, "Si": 59.0}, "how_its_cells_were_made": "Learned potentials (NEPs) cooled 6 melts of about 100 atoms (starting temperature 3300 to 3800 K) at 29 to 130 K/ps, at the stated density. Of several coolings of each, the amorphous one of lowest energy was annealed by the learned potential PET-MAD. The amorphous ones were 5 from the NEP fitted to PBEsol. VASP, in r²SCAN+rVV10 without spin, then relaxed each glass's atoms at 0 K. Springs hindered gas molecules from forming while it was hot. The density is an input. So fast a quench leaves far more dangling bonds than a real film has, and the composition may really crystallise or unmix.", "remarks": ["Some of these results are doubtful; see the notes after them."], "cell": "Number 2 of 5. One cell's values scatter about the glass's.", "atoms_in_the_cell": {"C": 41, "Si": 59}, "structure": {"method": "A learned potential's quench, last relaxed in r²SCAN+rVV10 by our DFT code.", "cubic_cell_side_angstrom": 11.498, "positions_angstrom": {"C": [[2.42, 9.95, 5.49], [0.4, 1.71, 0.79], [9.35, 9.24, 2.74], [2.64, 9.35, 8.62], [11.45, 11.33, 9.64], [2.67, 2.35, 3.03], [9.02, 6.61, 11.32], [2.21, 6.02, 11.13], [2.13, 1.01, 7.76], [6.56, 9.89, 1.55], [0.18, 10.18, 1.13], [6.84, 8.93, 4.41], [4.49, 1.84, 9.63], [2.91, 4.3, 8.72], [4.46, 7.69, 6.38], [2.45, 11.09, 2.65], [3.73, 4.6, 5.52], [7.78, 4.87, 2.15], [4.12, 8.4, 3.4], [0.24, 7.28, 1.53], [5.68, 5.0, 7.51], [0.33, 8.22, 10.35], [8.98, 9.67, 10.92], [5.11, 3.68, 2.79], [6.14, 6.08, 4.26], [7.24, 0.88, 11.04], [5.06, 6.44, 1.12], [9.17, 0.25, 1.66], [0.03, 3.7, 9.61], [4.54, 7.15, 9.57], [3.42, 3.57, 0.45], [0.58, 4.28, 1.16], [11.27, 1.05, 3.53], [4.72, 0.91, 0.93], [2.62, 5.57, 2.74], [3.11, 8.83, 0.44], [2.32, 11.45, 10.83], [9.21, 3.26, 0.03], [5.12, 10.39, 10.32], [6.85, 5.15, 10.49], [4.91, 11.36, 3.79]], "Si": [[8.14, 5.84, 3.88], [10.95, 9.84, 10.84], [1.62, 7.7, 0.19], [6.18, 2.35, 10.38], [6.22, 2.94, 4.25], [8.24, 11.2, 9.89], [0.58, 4.98, 10.92], [10.79, 6.87, 11.31], [4.01, 3.9, 7.26], [4.61, 8.27, 1.6], [6.4, 10.14, 8.92], [1.84, 2.89, 1.39], [11.2, 8.88, 2.43], [8.49, 9.99, 1.2], [1.45, 2.83, 8.79], [10.4, 2.88, 3.52], [5.99, 5.35, 2.51], [3.0, 6.39, 5.88], [5.47, 7.79, 4.67], [10.7, 3.11, 1.19], [2.82, 6.15, 9.4], [0.82, 5.68, 2.27], [1.03, 8.66, 4.75], [9.99, 0.71, 8.67], [4.03, 1.51, 7.79], [11.04, 0.35, 1.76], [8.02, 7.96, 10.73], [3.46, 10.1, 3.89], [8.88, 11.04, 3.46], [3.42, 4.0, 3.66], [2.72, 7.19, 3.75], [1.6, 1.01, 3.72], [1.76, 11.0, 9.04], [1.33, 7.89, 8.65], [3.88, 8.98, 10.1], [5.67, 4.81, 5.54], [3.56, 9.35, 6.88], [0.72, 6.95, 6.5], [6.53, 10.39, 3.39], [4.04, 0.43, 10.72], [3.86, 0.79, 2.51], [5.2, 6.85, 7.85], [3.37, 3.2, 10.15], [0.92, 1.14, 10.66], [9.98, 2.84, 9.85], [5.28, 11.09, 7.09], [8.25, 4.96, 0.29], [6.01, 11.16, 0.36], [5.88, 6.67, 10.86], [8.09, 3.11, 2.87], [6.77, 4.24, 8.96], [10.75, 11.49, 4.98], [3.39, 5.43, 0.94], [1.65, 0.17, 5.96], [2.05, 10.41, 0.93], [5.6, 0.82, 5.16], [5.05, 2.78, 1.03], [8.26, 1.73, 0.91], [8.21, 8.11, 3.63]]}}, "density": {"method": "It's an input.", "g_per_cm3": 2.35}, "pressure": {"method": "The static pressure at that density, in r²SCAN+rVV10 by our DFT code.", "known_error": "It was within 1.5 GPa of VASP's in 19 films. It depends on the quench, and isn't a prediction of a deposited film's stress.", "gpa": -5.7}, "thermal_conductivity": {"method": "Calculated by the harmonic theory of Allen and Feldman, in r²SCAN+rVV10 without spin, by our plane-wave PAW DFT code. That relaxed the cell's atoms again at its volume, to 0.003 eV/Å, and found its force constants by perturbation theory, at 500 eV and the k-point (¼, ¼, ¼). They were interpolated to 4×4×4 wavevectors. The long-ranged forces of the Born charges are left out in this cell, where the filled and empty levels at that k-point, which may be a defect's, lie within 0.5 eV, and the levels there are smeared by 0.05 eV. A mode's diffusivity sums its couplings to the others by the heat flux, and we gave that sum's delta function a Gaussian's standard deviation of 1.5 meV, which is four spacings of the lower half of the modes. The modes have Bose–Einstein statistics, and the structure is frozen at every temperature. Anharmonicity, the long free paths of sound waves, any electrons' heat and a film's interfaces are left out.", "known_error": "It failed its check, and can read far too low. For 17 films of silicon nitride, silicon and carbon at room temperature, it gave a median 0.7 of the measured value, and 0.4 to 1.0 for eight in ten. It told them apart no better than one constant does. Hydrogenated silicon came out at a third of the measured value, and a bulk diamond-like carbon at under a tenth. Three carbon films read 0.8 to 1.5 at room temperature, and 0.4 to 0.9 at 100 K.", "cautions": ["Some of these results are doubtful; see the notes after them."], "at_300_k_w_per_m_k": 0.813, "along_x_y_and_z_at_300_k_w_per_m_k": [0.762, 0.923, 0.754], "by_temperature_w_per_m_k": {"100 K": 0.357, "150 K": 0.545, "200 K": 0.672, "250 K": 0.756, "300 K": 0.813, "400 K": 0.881, "500 K": 0.918, "600 K": 0.94}, "notes_on_the_results": {"cautions": ["In this cell, halving or doubling the Gaussian changes the value at 100 K by 13%."]}}, "notes_on_the_results": {"remarks": ["1 of the 6 melts ended with crystallites or stacked layers, and is left out.", "The cells that count have small voids, as 4% of their volume lies over 2.5 Å from any atom."]}, "run_times": ["r²SCAN+rVV10 relaxation, perturbation theory and Allen–Feldman sums in our DFT code (100 atoms): 524 s on 16 vCPUs (AMD EPYC)."]}